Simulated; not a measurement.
{"formula": "CaMnCoAs2", "space_group": "Cm", "property": "altermagnetism and spin splitting", "method": {"name": "r²SCAN", "program": "dft", "known_error": "Its classing of a given order agreed with a second analysis for all 137 antiferromagnets in our tests, so it is as sure as the calculated order and structure."}, "notes": ["These values belong to the calculated collinear order, which may well not be the real one, and another order would have others.", "The remaining notes are on the crystal's structure and ground state.", "r²SCAN puts the magnetic metals Cr, Fe and Co too low in energy beside many of their compounds, so one that has been made can seem unstable, most of all where that element is among its competing phases.", "r²SCAN can give a metal moments that are too large, or that the real one lacks, and can choose the wrong order."], "structure": {"cell": {"a": 13.043, "b": 3.945, "c": 3.905, "beta": 91.89}, "sites": [["Ca", "2a", 0, 0, 0], ["Mn", "2a", 0.2843, 0, 0.9746], ["Co", "2a", 0.7861, 0, 0.5021], ["As", "2a", 0.4052, 0, 0.4834], ["As", "2a", 0.6736, 0, 0.9953]], "relaxed_in": "r²SCAN", "starting_structure": "a calculated one from the Alexandria database"}, "values": {"is_altermagnet": false, "largest_spin_moment_within_a_sphere_μB": 3.63}, "ground_state": {"method": "r²SCAN", "program": "dft", "energy_above_hull_meV_per_atom": 85, "magnetic_order": "antiferromagnetic"}, "notes_on_the_results": {"notes": ["In the calculated order, spins are parallel out to 2.70 Å, and opposed in all of the Co–Mn pairs at 2.85 Å and in all of the Co–Co pairs at 3.91 Å. The real crystal's pattern can be another.", "It isn't an altermagnet, since a translation takes one spin's atoms to the other's, which makes the two spins' bands the same at every k-point. None of the orders that were searched is one.", "The remaining notes are on the crystal's structure and ground state.", "The crystal's relaxation began in space group I-4m2 with 5 atoms in the primitive cell, and didn't keep that symmetry."]}}